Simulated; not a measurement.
{"formula": "MgMn2AsO4", "space_group": "C2/c", "property": "plasma frequency and Fermi velocity", "method": {"name": "r²SCAN+U (U = 1.7 eV on Mn)", "program": "The DFT code and BoltzTraP2 26.3.1", "known_error": "In our tests on 28 metals, its plasma frequencies missed the measured ones by 13% in the median and were mostly too high, most of all in the magnets Fe and FeSn, at 1.7 and 2.6 times the measured."}, "notes": ["These figures depend on the U, and this method can leave a real Mott insulator metallic.", "These are the figures of the magnetic order that is given, and can change much with that order.", "The remaining notes are on the crystal's structure and ground state.", "r²SCAN+U can choose the wrong magnetic order, or give one to a crystal that really has none."], "caution": "Some of these results are doubtful; see the notes after them.", "values": {"plasma_frequency_eV": null, "rms_fermi_velocity_1e5_m_per_s": null, "resistivity_times_mean_free_path_1e-16_ohm_m2": null}, "structure": {"cell": {"a": 8.346, "b": 8.669, "c": 6.262, "beta": 125.02}, "sites": [["Mg", "4c", 0.25, 0.25, 0], ["Mn", "4a", 0, 0, 0], ["Mn", "4d", 0.25, 0.25, 0.5], ["As", "4b", 0, 0.5, 0], ["O", "8f", 0.001, 0.2536, -0.0042], ["O", "8f", 0.2098, 0.0096, 0.9025]], "relaxed_in": "r²SCAN+U (U = 1.7 eV on Mn)", "starting_structure": "a calculated one from the Alexandria database"}, "ground_state": {"method": "r²SCAN+U", "program": "dft", "energy_above_hull_meV_per_atom": 378, "magnetic_order": "antiferromagnetic"}, "notes_on_the_results": {"notes": ["The sums over the Fermi surface are at 300 K, without spin–orbit coupling. The plasma frequency is Drude's, unscreened. All electrons are taken to have one mean free path λ, which isn't calculated. Correlations that make electrons heavier are left out. The figures below failed a check, so they are only a guide, and aren't given as values.", "The plasma frequency is 0.97 eV along c, 0.33 normal to the bc plane and 0.27 along b, with a root mean square of 0.61. The root-mean-square velocity is 3.53 × 10⁵ m/s. On their own k-mesh, these sums have 0.013 states per eV and atom at the Fermi level.", "The resistivity times λ is 216 × 10⁻¹⁶ Ω m² along c, 1200 normal to the bc plane and 2000 along b, with a harmonic mean of 499. A product of over 999 isn't given as a value, since it is only rough, and the k-mesh's noise can make it far too low.", "With under 0.02 states per eV and atom at the Fermi level the sums are unsure, since the k-meshes may miss or misjudge such small pockets of carriers.", "A check of the slopes at some points suggests that the interpolation makes the plasma frequency about 4% too low.", "The remaining notes are on the crystal's structure and ground state.", "The crystal comes out as a metal with its U, which suits insulators: a U favours moments, and an order of charges or orbitals that would open a gap can be missed."]}, "run_times": {"this_property": ["r²SCAN+U single point with band energies, 31 runs (16 atoms, 448 k-points, spin-polarised): from 50 s (bands at 320 k-points) to 2.0 min (bands at 729 k-points) on 16 vCPUs (AMD EPYC), summing to 46 min.", "BoltzTraP2, band interpolation and Boltzmann transport, 3 runs (16 atoms, 6 bands): from 4 s (221 irreducible k-points) to 8 s (1,463 irreducible k-points) on 4 vCPUs (AMD EPYC), summing to 17 s.", "BoltzTraP2, band interpolation and Boltzmann transport, 2 runs (16 atoms, 6 bands): 44 s (4,333 irreducible k-points) and 7.4 min (12,394 irreducible k-points) on 32 vCPUs.", "Together these used 17 vCPU-hours."]}}